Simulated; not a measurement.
{"formula": "Na2AgZnF8", "space_group": "P-1", "property": "effective masses", "method": {"name": "r²SCAN without spin–orbit coupling or phonons, as the bare bands' conductivity masses, averaged over each edge's carriers at 300 K", "program": "The DFT code and BoltzTraP2 26.3.1"}, "notes": ["A carrier's mass is the harmonic mean over directions.", "The distance to the next band is the least at one k-point, among the states within 0.1 eV of the edge.", "The moments are held in their order, which a real crystal may have lost at 300 K. Another order, even of nearly the same energy, can halve or double a heavy mass.", "Values are capped at 50 mₑ. A heavier mass is only rough, and the interpolation's noise can make it far too light.", "The remaining notes are on the crystal's structure and ground state.", "r²SCAN can choose the wrong magnetic order, or give one to a crystal that really has none."], "caution": "Some of these results are doubtful; see the notes after them.", "structure": {"cell": {"a": 4.817, "b": 4.929, "c": 6.906, "alpha": 84.5, "beta": 85.92, "gamma": 85.38}, "sites": [["Na", "2i", 0.4872, 0.5034, 0.7395], ["Ag", "1a", 0, 0, 0], ["Zn", "1b", 0, 0, 0.5], ["F", "2i", 0.1535, 0.2263, 0.2997], ["F", "2i", 0.1571, 0.1813, 0.7597], ["F", "2i", 0.3089, 0.7283, 0.9989], ["F", "2i", 0.3084, 0.7577, 0.4863]], "relaxed_in": "r²SCAN", "starting_structure": "a calculated one from the Alexandria database"}, "values": {"electron_mass_mₑ": "over 50", "electron_masses_by_direction_mₑ": {"along c": 28, "at 2° from the normal to the bc plane": "over 50", "at 6° from b": "over 50"}, "electron_density_of_states_mass_mₑ": 22, "effective_density_of_conduction_states_at_300_K_per_cm3": 2.7e+21, "distance_to_the_next_conduction_band_of_its_spin_eV": 0.87, "hole_mass_mₑ": 6.6, "hole_masses_by_direction_mₑ": {"at 3° from c": 2.3, "at 9° from the normal to the bc plane": "over 50", "at 11° from b": "over 50"}, "hole_density_of_states_mass_mₑ": 11, "effective_density_of_valence_states_at_300_K_per_cm3": 9.7e+20, "distance_to_the_next_valence_band_of_its_spin_eV": 0.0}, "ground_state": {"method": "r²SCAN", "program": "dft", "energy_above_hull_meV_per_atom": 38, "magnetic_order": "antiferromagnetic"}, "notes_on_the_results": {"notes": ["Electrons: 28.1 mₑ along c, 160 at 2° from the normal to the bc plane and 1300 at 6° from b, with a harmonic mean of 70. Their density-of-states mass, with all bands and valleys, is 22.4 mₑ. At the edge's own wavevector, the next band of its spin lies 1.01 eV higher. Among the states within 0.1 eV of the edge, that vertical distance falls to about 0.87 eV.", "Holes: 2.34 mₑ at 3° from c, 66 at 9° from the normal to the bc plane and 120 at 11° from b, with a harmonic mean of 6.65. Their density-of-states mass, with all bands and valleys, is 11.4 mₑ. At the edge's own wavevector, the next band of its spin lies 0.09 eV lower. Among the states within 0.1 eV of the edge, that vertical distance falls to zero.", "The gap of these bands, 0.88 eV, is well under HSE06's, 2.32, so their edges may be other states than the real ones, or have other shapes.", "The magnetic cell is twice as large as the crystal's primitive cell. That folds the bands, so the next band can be the same one, brought from another wavevector.", "The remaining notes are on the crystal's structure and ground state.", "At its size, the gap in r²SCAN is typically 20 to 40% too narrow, by our tests, and can be under half the real one."], "on_the_method": {"known_error": "We have no test on magnets or on bands as narrow as its electrons' and holes', whose masses depend strongly on the functional, and whose real carriers often hop as small polarons."}}, "run_times": {"this_property": ["r²SCAN single point with band energies, 5 runs (24 atoms, 120 k-points, spin-polarised): from 24 s (bands at 1 k-point) to 76 s (bands at 86 k-points) on 16 vCPUs, summing to 4.6 min.", "BoltzTraP2, band interpolation and Boltzmann transport (24 atoms, 12 bands, 346 irreducible k-points): 4 s on 4 vCPUs (AMD EPYC).", "Together these used 74 vCPU-minutes."]}}